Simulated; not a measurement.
{"formula": "Hf2CuAl3", "space_group": "Cm", "property": "relaxed structure and formation energy", "method": {"name": "r²SCAN", "program": "dft", "known_error": "On alloys and other crystals with few anions or none in our tests, it missed measured formation enthalpies by 0.05 eV per atom and volumes by 1.5% on average. Its competing phases and elements may have used any of our builds. Put on one zero, their energies agreed within 0.13 meV per atom in nine of ten, but about one magnetic run in fifty ended in another state."}, "notes": ["A learned potential took the relaxation's first steps, and DFT finished it. No distortion of lower symmetry was looked for, except any that an order of spins or orbitals brings, so the crystal may be unstable against one.", "The values with spin–orbit coupling rest on a further run, with no atom moved. All the others leave it out.", "The hull is built from a list of measured and predicted phases of these elements, in the same method. Most of those were relaxed by a learned potential and then loosely by DFT, which in a few left the potential's cell as it was.", "In our tests the cohesive energies of 22 transition metals missed by 0.4 eV per atom on average, and a compound carries its elements' errors in proportion.", "The states at the Fermi level are averaged over about 0.1 eV.", "A label such as Hf1 counts that element's sites, in the structure's order.", "The formation energy is relative to hcp Hf, fcc Cu and fcc Al."], "values": {"formation_energy_eV_per_atom": -0.446, "energy_above_hull_meV_per_atom": 56, "cohesive_energy_eV_per_atom": 5.01, "band_gap_eV": 0.0, "states_at_fermi_level_per_eV_per_atom": 0.35, "unenhanced_sommerfeld_coefficient_mJ_per_K2_per_mol_of_atoms": 0.82, "density_g_per_cm3": 8.25, "volume_Å3_per_atom": 16.83, "magnetic_order": "none", "formation_energy_with_spin_orbit_eV_per_atom": -0.446, "band_gap_with_spin_orbit_eV": 0.0, "states_at_fermi_level_with_spin_orbit_per_eV_per_atom": 0.35, "dimensions_of_bonding": 3, "is_polar": true, "nearest_neighbours_Å": {"Cu–Al": 2.43, "Al–Al": 2.55, "Hf–Al": 2.86}, "neighbours": {"Hf1": "9 Al at 2.86 to 3.03 Å, 3 Cu (1 at 2.95 and 2 at 3.05 Å) and 2 Hf at 3.14 and 3.20 Å", "Hf2": "9 Al at 2.87 to 3.18 Å, 3 Cu (2 at 2.90 and 1 at 2.93 Å) and 2 Hf at 3.14 and 3.20 Å", "Cu": "4 Al (3 at 2.43 and 1 at 2.68 Å) and 6 Hf at 2.90 to 3.05 Å", "Al1": "3 Al (2 at 2.55 and 1 at 2.58 Å), 1 Cu at 2.68 Å and 6 Hf at 2.92 to 3.03 Å", "Al2": "1 Cu at 2.43 Å, 3 Al (2 at 2.55 and 1 at 2.91 Å) and 6 Hf (2 at 2.87, 3 at 2.93 and 1 at 3.18 Å)", "Al3": "2 Cu at 2.43 Å, 2 Al at 2.58 and 2.91 Å and 6 Hf (1 at 2.86, 2 at 2.96 and 3 at 2.97 Å)"}, "lowest_mixture_of_other_formulas": [{"formula": "HfAl2", "space_group": "P6_3/mmc", "share_of_atoms": 0.5, "formation_energy_eV_per_atom": -0.512, "structure_is_from": "the Materials Project"}, {"formula": "HfCuAl", "space_group": "P-62m", "share_of_atoms": 0.5, "formation_energy_eV_per_atom": -0.441, "structure_is_from": "Alexandria"}], "energy_above_that_mixture_meV_per_atom": 30}, "structure": {"cell": {"a": 9.763, "b": 4.279, "c": 6.3, "beta": 129.89}, "sites": [["Hf", "2a", 0, 0, 0], ["Hf", "2a", 0.0492, 0, 0.5441], ["Cu", "2a", 0.3544, 0, 0.5576], ["Al", "2a", 0.359, 0, 0.1368], ["Al", "2a", 0.6748, 0, 0.9347], ["Al", "2a", 0.6998, 0, 0.4206]], "relaxed_in": "r²SCAN", "before_relaxation": {"source": "a guess, made by putting other elements into another crystal's structure, and relaxing or resizing it with learned potentials", "space_group": "Cm", "cell": {"a": 9.768, "b": 4.196, "c": 6.391, "beta": 130.14}, "sites": [["Hf", "2a", 0, 0, 0], ["Hf", "2a", 0.0876, 0, 0.5839], ["Cu", "2a", 0.3736, 0, 0.5677], ["Al", "2a", 0.3783, 0, 0.1761], ["Al", "2a", 0.6918, 0, 0.9685], ["Al", "2a", 0.7171, 0, 0.4194]]}}, "notes_on_the_results": {"notes": ["The crystal lies 56 meV per atom above another structure of this formula, one from the Materials Project in space group R-3m. That structure has a formation energy of −0.502 eV per atom and 16.4 Å³ per atom, and is listed with 6 atoms in its primitive cell. On its own mesh of k-points, that structure's gap is zero in r²SCAN.", "No lower state came from starting with parallel spins."]}, "run_times": {"relaxation_and_ground_state": ["The learned potential PET-MAD, first guess at the structure, which DFT may not use (6 atoms): 9 s on 4 vCPUs (AMD EPYC).", "r²SCAN single point, 5 runs (6 atoms): from 11 s (320 k-points, light settings) to 32 s (864 k-points) on 4 vCPUs (Intel Xeon), summing to 1.7 min.", "r²SCAN relaxation (6 atoms, 360 k-points, 7 steps): 16 s on 16 vCPUs (Intel Xeon).", "r²SCAN single point with band energies (6 atoms, 480 k-points, bands at 578 k-points): 17 s on 16 vCPUs (Intel Xeon).", "r²SCAN single point with density of states (6 atoms, 192 k-points, 1,536-point k-mesh for the density of states): 16 s on 16 vCPUs (Intel Xeon).", "r²SCAN+SOC single point with density of states (6 atoms, 192 k-points, 1,536-point k-mesh for the density of states): 54 s on 16 vCPUs (Intel Xeon).", "Together these used 35 vCPU-minutes."]}}